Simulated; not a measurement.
{"formula": "Ba2InTaO6", "space_group": "Fm-3m", "property": "point defect", "of": {"defect": "interstitial H"}, "method": {"name": "r²SCAN supercell at one k-point, searched from several starting structures in PBEsol, relaxed in VASP, given its energies by single points in our DFT code, corrected for its size, and set against HSE06's band edges", "program": "VASP 6.6.1 for the supercells' structures, with our DFT code for their energies, our DFT code for the band edges and the permittivity, and pydefect 0.10.1 for the correction", "known_error": "Hydrogen's levels were 0.07 eV from measured ones on average in eight semiconductors, though in wide gaps it came out deep where a shallow state is also seen; formation energies were 0.5 eV off for Schottky and Frenkel pairs, nearly all in halides, and a like calculation of neutral oxygen vacancies was 0.8 eV off. All those tests but the oxygen vacancies' had VASP's energies for the supercells, and not our DFT code's. The cells weren't relaxed again in our DFT code, which would usually change the energies only slightly."}, "notes": ["A charge more negative than −1 would be unusual for this defect, and isn't counted. Its last electrons may be trapped on the host's atoms beside it. Whether a charge more negative than −1 is stable isn't known, since that turns on an energy that this method can't give.", "Only its likeliest places were calculated, so a lower one may have been missed. Only the nearest neighbours are listed, so longer bonds may be left out. In such a compound of Ta, HSE06's gap may be too wide as well as too narrow, and the levels' depths err with it. The edges' error also passes into the formation energies of charged states, and of those with a shallow or localised carrier.", "The remaining notes are on the crystal's structure and ground state.", "In a wide-gap oxide of Ti, V, Nb, Ta, Mo or W, the gap in r²SCAN is typically 0 to 15% below the measured edge of absorption, by our tests."], "caution": "Some of these results are doubtful; see the notes after them.", "values": {"host_band_gap_eV": 5.88, "stable_charges": [1, -1], "further_charges_may_be_stable": true, "transition_levels": [{"charges": "+1/-1", "above_valence_band_eV": 4.1, "below_conduction_band_eV": 1.78}], "formation_energy_with_fermi_level_at_valence_band_top_eV": {"+1": -1.52, "-1": 6.68}, "formation_energy_with_fermi_level_in_mid_gap_eV": 1.42, "growth_for_these_energies": {"favours_the_defect": "most", "chemical_potentials_from_elements_at_0_K_eV": {"H": -0.71}, "in_equilibrium_with": ["H₂ gas at 1000 K and 1 bar"]}}, "structure": {"cell": {"a": 8.305}, "sites": [["Ba", "8c", 0.25, 0.25, 0.25], ["In", "4a", 0, 0, 0], ["Ta", "4b", 0.5, 0.5, 0.5], ["O", "24e", 0.2604, 0, 0]], "relaxed_in": "r²SCAN", "starting_structure": "a calculated one from the Materials Project"}, "ground_state": {"method": "r²SCAN", "program": "our DFT code", "energy_above_hull_meV_per_atom": 0, "magnetic_order": "none"}, "notes_on_the_results": {"notes": ["Charges from +1 to −3 were calculated, in a supercell of 60 atoms whose images lie 10.2 Å apart. There, at one mean-value k-point, away from Γ, VASP relaxed 15 defect structures with PBEsol, and then, with r²SCAN, the best at each charge that the defect held. A relaxation stops, often at its first step in the second functional, once it is predicted to gain under 4 meV more in the first or 8 meV in the second, and that gain is counted. One that runs out of steps may have up to 50 meV left. The size correction (after Kumagai and Oba) uses a static permittivity of 26.", "Aligned by the mean electrostatic potential, HSE06's valence-band top lies 0.76 eV below r²SCAN's, and its conduction-band bottom 0.33 eV above r²SCAN's, whose gap is 4.79 eV with the supercell's settings. These values leave out spin–orbit coupling, which narrows the ground state's gap by 0.05 eV. Unless it is said below, a deep level stays put while those edges move, so its depth changes by that edge's shift.", "The formation energies and levels are from single points in our DFT code with r²SCAN, at the same k-point, on the structures that VASP relaxed: the perfect cell's and the defect's at charges of +1, 0, −1, −2 and −3, and also as the trapped electron distorts it. The elements' energies are our DFT code's too, as the chemical potentials are. The structures, the spins, the orbitals that decide which states count and the relaxation that follows a capture are VASP's. So are r²SCAN's own gap and band edges above.", "The level (+1/−1) takes more than one electron at once (negative U), and there the charge 0 lies 0.74 eV higher with its electron self-trapped (and its self-interaction taken out).", "At a charge of +1, it has 1 O at 0.96 Å. At a charge of −1, it has 1 Ta at 1.80 Å, 2 O at 2.08 Å and 2 Ba at 2.41 Å. At a charge of −3, it has 1 Ta at 1.84 Å, 2 O at 2.11 to 2.18 Å and 2 Ba at 2.44 Å, and one O atom has moved 1.1 Å away from it.", "The following capture's numbers are only for information, and aren't settled, since the energy of one of its two charges isn't. At a charge of −3 the defect can capture a hole from the valence-band top, which frees 4.89 eV. The atoms then move, by 3.6 amu^½ Å in mass-weighted distance, and give 1.14 eV to phonons, so the emission peaks at 3.75 eV. Of that relaxation, 0.29 eV is the correction for the cell's size, mostly for the ions' polarisation beyond it. The motion and its forces are only those within the cell. By the forces that set off that motion, the phonons' mean energy is 57 meV, and so the Huang–Rhys factor is 20. That makes the band 0.60 eV wide at half its height in the cold, and 0.67 eV at 300 K. The two states' parabolas cross 3.1 eV up, which is the classical barrier to capture without light. Any error in HSE06's gap passes into these energies. This capture is at the level (−2/−3), 4.89 eV above the valence-band top and 0.99 eV below the conduction-band bottom. That isn't among the levels above, since the state at a charge of −2 misses being stable by 0.36 eV where it comes nearest. In that state, with one unpaired electron and 35% of the atoms' spin on one In, it has 1 Ta at 1.86 Å, 2 O at 2.08 to 2.18 Å and 2 Ba at 2.42 Å, and one O atom has moved 0.9 Å away from it.", "These numbers aren't settled, and are only for information. With the Fermi level at the valence-band top, the formation energy came out at 12.28 eV at a charge of −2 and 17.17 eV at −3. Counted from the valence-band top, the runs put the level (−1/−3) at 5.25 eV.", "With the Fermi level at the valence-band top, the formation energy is 3.32 eV at a charge of 0. By these runs that charge is never stable.", "H₂ is taken as no richer than at 1000 K and 1 bar, and all else is at 0 K. Steam and hydrogen's other gaseous compounds are counted only as solids at 0 K, so in a crystal that hydrogen reduces easily the true formation energy is higher. With the Fermi level less than 1.52 eV above the valence-band top its energy is below zero, so it would form until it had pushed the Fermi level back."]}, "run_times": {"this_property": ["Our DFT code, HSE06 single point with band energies (10 atoms, 4×4×4 k-mesh, bands at 1 k-point): 33 s on 16 vCPUs (Intel Xeon).", "Our DFT code, r²SCAN single point with band energies (10 atoms, 5×5×5 k-mesh, bands at 4 k-points): 6 s on 4 vCPUs (Intel Xeon).", "Our DFT code, r²SCAN DFPT Γ-point phonons, permittivity and Born charges with their ground state (10 atoms, 4×4×4 k-mesh, further k-points of its own for the field's response): 30 s on 4 vCPUs (AMD EPYC).", "pydefect, finite-size charge corrections, 24 runs: 2 to 3 s each on 4 vCPUs, summing to 55 s.", "Our DFT code, r²SCAN single point, 7 runs (1 k-point): from 19 s (61 atoms, charged cell) to 37 s (61 atoms, spin-polarised) on 4 vCPUs (Intel Xeon), summing to 2.9 min.", "Our DFT code, r²SCAN single point with band energies (10 atoms, 5×5×5 k-mesh, bands at 16 k-points): 13 s on 4 vCPUs (Intel Xeon).", "Its runs, timed or not, include those on the perfect crystal, and any on an element, but not those behind its hull of competing phases."]}}